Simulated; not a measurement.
{"formula": "Mg2InTaO6", "space_group": "R3", "property": "electric field gradients and quadrupole couplings", "method": {"name": "r²SCAN", "program": "dft", "known_error": "In our tests on 74 crystals, 83 quadrupole couplings of various elements lay typically 10% from the measured ones, and within 25% four times in five, though small ones can be far off."}, "notes": ["The gradients are for atoms at rest. Vzz is the tensor's principal value of largest size. A coupling is the size of eQVzz/h, for the isotope's tabulated quadrupole moment Q (Stone, IAEA, INDC(NDS)-0833, 2021). A site's number counts its element's sites in the structure's order.", "Spin–orbit coupling is left out, which can move the gradients at and beside In and Ta. In our tests it moved some heavy elements' by next to nothing, and Bi's in Bi₂Se₃ by over half.", "The remaining notes are on the crystal's structure and ground state.", "In a wide-gap oxide of Ti, V, Nb, Ta, Mo or W, the gap in r²SCAN is typically 0 to 15% below the measured edge of absorption, by our tests."], "caution": "Some of these results are doubtful; see the notes after them.", "values": {"sites": {"Mg1": {"Vzz_1e21_V_per_m2": 1.01, "asymmetry": 0.0, "isotope": "25Mg", "quadrupole_coupling_size_MHz": 4.88, "highest_NQR_line_MHz": 1.46}, "Mg2": {"Vzz_1e21_V_per_m2": 0.27, "asymmetry": 0.0, "isotope": "25Mg", "quadrupole_coupling_size_MHz": 1.28, "highest_NQR_line_MHz": 0.385}, "In": {"Vzz_1e21_V_per_m2": 5.92, "asymmetry": 0.0, "Vzz_axis": "along c", "isotope": "115In", "quadrupole_coupling_size_MHz": 110, "highest_NQR_line_MHz": 18.4}, "Ta": {"Vzz_1e21_V_per_m2": 8.79, "asymmetry": 0.0, "isotope": "181Ta", "quadrupole_coupling_size_MHz": 674, "highest_NQR_line_MHz": 144}, "O1": {"Vzz_1e21_V_per_m2": 5.26, "asymmetry": 0.23, "isotope": "17O", "quadrupole_coupling_size_MHz": 3.26, "highest_NQR_line_MHz": 0.967}, "O2": {"Vzz_1e21_V_per_m2": 2.62, "asymmetry": 0.99, "isotope": "17O", "quadrupole_coupling_size_MHz": 1.62, "highest_NQR_line_MHz": 0.43}}}, "structure": {"cell": {"a": 5.241, "c": 14.131}, "sites": [["Mg", "3a", 0, 0, 0], ["Mg", "3a", 0, 0, 0.5003], ["In", "3a", 0, 0, 0.2135], ["Ta", "3a", 0, 0, 0.7071], ["O", "9b", 0.009, 0.7143, 0.6087], ["O", "9b", 0.0275, 0.3421, 0.7699]], "relaxed_in": "r²SCAN", "starting_structure": "a calculated one, made by putting other elements into a structure from the Materials Project or the Crystallography Open Database and relaxing it with the learned potential PET-OMat"}, "ground_state": {"method": "r²SCAN", "program": "dft", "energy_above_hull_meV_per_atom": 21, "magnetic_order": "none"}, "notes_on_the_results": {"notes": ["By Löwdin's projections, In's p orbital along the axis of Vzz holds 0.42 electrons, and the two across it 0.43 each on average. These counts move charge from anions to cations, so they compare only between sites with like neighbours, and to about 0.03 electron. In our tests an imbalance of under 0.2 electron followed the gradient poorly.", "Where the asymmetry is near 1, Vzz's sign and axis say little."]}, "run_times": {"this_property": ["r²SCAN single point with electric field gradients (10 atoms, 7×7×7 k-mesh): 12 s on 4 vCPUs (AMD EPYC).", "r²SCAN single point (10 atoms, 7×7×7 k-mesh): 15 s on 4 vCPUs (AMD EPYC).", "Together these used 1.8 vCPU-minutes."]}}